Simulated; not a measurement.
{"material": "amorphous In₅₅Sn₄₅ oxide", "family": "amorphous oxide semiconductors", "design": {"base": "Sn", "second": "In", "second_percent": 55, "third": null, "third_percent": 0, "fourth": null, "fourth_percent": 0}, "nominal_atomic_percent": {"In": 20.18, "O": 63.3, "Sn": 16.51}, "method": "One cell of this glass, which learned potentials quenched from the melt and DFT then relaxed. One cell's values scatter about the glass's. Springs kept the hot anions from pairing. So fast a quench leaves more disorder than a real glass has, and the composition may really crystallise or unmix. VASP then calculated the cells in r²SCAN+rVV10 at one k-point, without spin. A learned potential proposes how the ions follow a strain or a field, and directions in which it slides are pinned. That can leave one cell's modulus a fifth too high. The moduli are Voigt's averages, an upper bound. Neighbours are counted within 1.32 times the cation's usual distance to its three nearest anions, and their means are over the cations. The mean bond length averages each kind of bond's median. The formation energy is from the elements' crystals and molecules, with no correction. The electrons' responses are plain r²SCAN's. The spectrum is of independent electrons on a finer mesh, with the empty bands raised by HSE06's shift. Tauc's line is fitted where α is 30,000 to 200,000 per cm, and no gap is given where it ends well below the cells' lowest transitions. The index is at 633 nm, from ε∞ in a finite field, with that spectrum's dispersion.", "check_against_measurements": {"summary": "Against measurements on dense films and bulk glasses of oxides and oxynitrides, this method's mean error, and its root-mean-square error in a change, were: density 1% low and 5% (45 cases); Young's modulus 18% low and 21% (29 cases); index 1% high and 3% (34 cases); dielectric constant κ 3% low and 37% (76 cases); Tauc gap 13% low and 23% (31 cases, and 1 with no value). Over amorphous materials of all sorts, they were 1% high and 2% for 50 bond lengths, and 1% high and 13% for 53 coordination numbers. No formation energy or thermal conductivity was compared.", "properties": {"density": {"bar": "met", "least_change_taken_as_resolved": "12%"}, "Young's modulus": {"bar": "missed, with an error in a change of 21% (23% among films), against a bar of 11% and 64% for predicting no change", "least_change_taken_as_resolved": "26%"}, "refractive index": {"bar": "missed, with an error in a change of 4.1% among films, against a bar of 3.5% and 19% for predicting no change", "least_change_taken_as_resolved": "7%"}, "dielectric constant κ": {"bar": "missed, with an error in a change of 37% (45% among films), against a bar of 15% and 90% for predicting no change", "least_change_taken_as_resolved": "57%"}, "mean bond length": {"bar": "missed, with an error in a change of 2.7% among films, against a bar of 2% and 22% for predicting no change", "least_change_taken_as_resolved": "4%"}, "mean coordination number": {"bar": "missed, with an error in a change of 13% (15% among films), against a bar of 10% and 69% for predicting no change", "least_change_taken_as_resolved": "17%"}}}, "atoms_in_the_cell": {"In": 20, "O": 64, "Sn": 17}, "density_g_per_cm3": 6.762, "youngs_modulus_gpa": 99.844, "mean_coordination": 5.811, "mean_bond_length_angstrom": 2.119, "formation_energy_ev_per_atom": -1.789, "bulk_modulus_gpa": 117.949, "shear_modulus_gpa": 36.736, "failures": [], "structure_from_the_learned_potential": {"cubic_cell_side_angstrom": 10.964, "positions_angstrom": {"In": [[2.712, 4.006, 4.32], [1.333, 1.195, 4.579], [7.102, 4.566, 8.184], [10.628, 9.372, 3.63], [6.382, 3.354, 4.67], [10.241, 10.404, 10.298], [5.184, 7.097, 10.475], [7.065, 2.048, 1.412], [7.675, 9.547, 1.406], [9.363, 1.637, 3.903], [10.954, 7.43, 0.574], [10.625, 5.323, 3.206], [2.232, 9.424, 8.641], [2.285, 10.172, 0.797], [3.885, 1.328, 6.427], [1.579, 1.833, 9.385], [8.37, 7.537, 8.966], [10.953, 4.901, 9.21], [3.347, 4.569, 8.218], [3.859, 9.218, 5.267]], "O": [[5.259, 2.574, 0.321], [10.242, 3.413, 2.425], [0.793, 0.669, 0.256], [9.246, 3.894, 8.414], [5.657, 9.885, 4.203], [1.182, 5.255, 4.631], [6.496, 7.779, 1.31], [10.605, 2.516, 5.347], [8.386, 0.633, 5.499], [6.859, 2.53, 8.882], [3.615, 9.388, 2.316], [3.71, 10.269, 7.155], [3.625, 4.626, 2.267], [8.654, 0.8, 0.16], [5.067, 2.133, 3.128], [5.998, 0.157, 8.866], [3.601, 7.106, 0.998], [6.589, 8.412, 9.433], [0.948, 8.421, 7.205], [6.932, 5.824, 9.976], [9.387, 8.912, 0.514], [5.118, 8.01, 6.447], [3.865, 2.451, 8.289], [2.183, 8.107, 4.661], [0.227, 10.505, 5.324], [8.991, 8.847, 6.015], [2.37, 2.503, 5.792], [3.293, 0.175, 4.535], [9.551, 9.217, 8.706], [2.894, 6.032, 6.655], [8.037, 6.362, 7.267], [10.813, 5.607, 7.085], [8.127, 3.486, 0.257], [8.693, 10.191, 3.225], [9.455, 6.346, 1.825], [7.789, 3.326, 6.385], [2.197, 3.221, 0.371], [1.485, 3.675, 8.422], [6.266, 0.076, 1.582], [7.569, 7.934, 4.017], [9.212, 5.047, 4.779], [0.981, 8.806, 2.13], [1.99, 2.558, 2.951], [9.061, 0.971, 8.198], [1.114, 9.042, 10.417], [4.547, 4.26, 5.099], [3.138, 0.37, 9.847], [1.35, 6.186, 2.055], [7.685, 2.551, 3.286], [6.758, 10.126, 6.793], [4.004, 5.262, 10.08], [1.209, 6.081, 10.36], [9.527, 6.258, 10.167], [4.422, 7.02, 3.881], [3.419, 0.792, 1.504], [6.719, 5.109, 2.031], [5.263, 5.192, 7.591], [0.033, 0.75, 2.914], [6.637, 5.743, 4.872], [10.727, 2.849, 10.378], [0.712, 0.044, 8.367], [10.5, 7.366, 4.55], [3.987, 8.46, 9.238], [5.809, 1.699, 5.973]], "Sn": [[0.502, 2.289, 1.417], [4.884, 1.495, 9.685], [8.847, 2.291, 9.742], [2.695, 7.639, 2.738], [8.586, 6.854, 5.402], [6.232, 6.728, 3.03], [7.304, 1.176, 7.207], [10.433, 9.924, 7.076], [8.111, 5.453, 0.62], [4.683, 0.094, 2.913], [9.772, 3.949, 6.378], [7.536, 9.854, 4.932], [4.839, 6.11, 5.869], [1.117, 6.808, 5.943], [3.741, 2.732, 1.705], [2.64, 5.356, 0.582], [5.422, 9.316, 8.079]]}}, "structure_relaxed_by_dft": {"cubic_cell_side_angstrom": 10.944, "positions_angstrom": {"In": [[2.707, 4.02, 4.312], [1.337, 1.2, 4.575], [7.096, 4.55, 8.173], [10.614, 9.353, 3.618], [6.377, 3.365, 4.663], [10.226, 10.38, 10.29], [5.173, 7.076, 10.45], [7.039, 2.064, 1.415], [7.658, 9.533, 1.396], [9.342, 1.604, 3.887], [10.93, 7.413, 0.57], [10.605, 5.314, 3.203], [2.219, 9.396, 8.603], [2.292, 10.144, 0.778], [3.875, 1.33, 6.42], [1.577, 1.826, 9.355], [8.366, 7.527, 8.947], [10.933, 4.899, 9.19], [3.339, 4.555, 8.195], [3.847, 9.204, 5.26]], "O": [[5.247, 2.591, 0.316], [10.221, 3.409, 2.411], [0.796, 0.662, 0.256], [9.242, 3.875, 8.397], [5.647, 9.871, 4.195], [1.166, 5.246, 4.647], [6.477, 7.761, 1.305], [10.586, 2.483, 5.345], [8.392, 0.614, 5.499], [6.868, 2.501, 8.865], [3.619, 9.371, 2.307], [3.701, 10.251, 7.147], [3.638, 4.637, 2.263], [8.646, 0.784, 0.154], [5.064, 2.133, 3.126], [5.988, 0.131, 8.895], [3.591, 7.104, 0.988], [6.583, 8.394, 9.427], [0.91, 8.43, 7.185], [6.911, 5.798, 9.967], [9.369, 8.886, 0.518], [5.134, 8.004, 6.431], [3.857, 2.439, 8.295], [2.166, 8.101, 4.652], [0.223, 10.494, 5.31], [8.958, 8.825, 6.022], [2.366, 2.517, 5.787], [3.284, 0.181, 4.519], [9.527, 9.214, 8.696], [2.89, 6.053, 6.656], [8.012, 6.353, 7.257], [10.782, 5.613, 7.073], [8.116, 3.47, 0.253], [8.673, 10.181, 3.218], [9.426, 6.333, 1.828], [7.785, 3.309, 6.368], [2.193, 3.219, 0.362], [1.471, 3.664, 8.389], [6.253, 0.083, 1.569], [7.555, 7.916, 4.005], [9.187, 5.026, 4.767], [0.986, 8.787, 2.114], [1.989, 2.561, 2.943], [9.075, 0.958, 8.153], [1.104, 9.017, 10.383], [4.537, 4.253, 5.102], [3.126, 0.343, 9.831], [1.345, 6.16, 2.057], [7.674, 2.541, 3.287], [6.731, 10.13, 6.782], [3.999, 5.248, 10.059], [1.213, 6.076, 10.332], [9.515, 6.241, 10.147], [4.403, 7.007, 3.878], [3.419, 0.796, 1.488], [6.709, 5.079, 2.04], [5.257, 5.179, 7.585], [0.044, 0.74, 2.897], [6.626, 5.73, 4.869], [10.712, 2.847, 10.366], [0.726, 0.064, 8.332], [10.472, 7.353, 4.536], [3.969, 8.421, 9.208], [5.795, 1.714, 5.963]], "Sn": [[0.509, 2.281, 1.417], [4.861, 1.466, 9.692], [8.845, 2.275, 9.719], [2.685, 7.628, 2.732], [8.575, 6.838, 5.395], [6.213, 6.709, 3.022], [7.301, 1.19, 7.181], [10.372, 9.97, 7.065], [8.094, 5.432, 0.621], [4.676, 0.095, 2.902], [9.768, 3.934, 6.363], [7.517, 9.824, 4.929], [4.834, 6.106, 5.87], [1.106, 6.815, 5.943], [3.736, 2.739, 1.709], [2.637, 5.35, 0.578], [5.414, 9.294, 8.073]]}}, "run_times": ["melt and quench on the learned potential PET-MAD-S 1.6, 6 runs (98 to 101 atoms): 7,139 to 14,833 s each on 4 vCPUs (Intel Xeon).", "r²SCAN+rVV10 relaxation in VASP, 6 runs (98 to 101 atoms): 444 to 2,503 s each on 16 vCPUs (AMD EPYC, Intel Xeon).", "r²SCAN response to a field in VASP, 4 runs (98 to 101 atoms): 1,513 to 1,940 s each on 16 vCPUs (AMD EPYC, Intel Xeon).", "r²SCAN+rVV10 force constants in VASP, 4 runs (98 to 101 atoms): 874 to 1,874 s each on 16 vCPUs (AMD EPYC, Intel Xeon).", "r²SCAN+rVV10 elastic constants in VASP, 6 runs (98 to 101 atoms): 1,418 to 2,085 s each on 16 vCPUs (AMD EPYC, Intel Xeon).", "HSE06 levels in VASP, 4 runs (98 to 101 atoms): 258 to 324 s each on 16 vCPUs (AMD EPYC, Intel Xeon).", "r²SCAN optical spectrum in VASP, 4 runs (98 to 101 atoms): 1,224 to 2,205 s each on 16 vCPUs (AMD EPYC, Intel Xeon)."]}